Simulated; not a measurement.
{"formula": "InAl7N8", "space_group": "Cm", "property": "a dopant's or impurity's charge states, levels and formation energy", "of": {"defect": "Ni on Al's site", "site": ["Al", "2a", 0.0872, 0, 0.6678]}, "series": ["Guests on Al's site in InAl7N8 (Cm)", "Ni on Al's site in different crystals"], "results": {"r²SCAN": {"method": {"name": "r²SCAN supercell at one k-point, searched from several starting structures in PBEsol, corrected for its size, and set against HSE06's band edges", "program": "VASP 6.6.1 for the supercells and the alignment of the band edges, and our DFT code for the host's permittivities, gap in HSE06 and competing phases, with our own scripts for the search, the relaxations and the size correction", "known_error": "As it's run here, against 45 measured levels of 3d metals on a site (19 in Si or Ge), this method was 0.21 eV off on average, or 17% of the gap (101% at worst), and mostly too high, where guessing mid-gap is 24% off. Any that it didn't find in the gap (8) count as at its edge. That missed our pass mark, since it often mistook the change from one guest to another. As it's run here, 30 levels of 3d metals were 0.19 eV from measured ones on average, or 22% of their mean depth, and mostly too high. Any that it didn't find in the gap (1) count as at its edge. The tests of the method as it's run here weren't blind: the calculation, and our rules for which values count, were refined after results on those cases had been seen, though nothing was fitted to them. With earlier builds and no larger supercell, a blind test passed our mark on 28 levels of Ti to Cu, nearly all in tetrahedral semiconductors, whose depths were 0.18 eV from measured ones on average (21% of the mean depth), though both in gaps of over 3.5 eV were 0.8 eV too high. Formation energies were checked only for 8 interstitial 3d metals in Si, and were 0.43 eV (16%) from measured ones on average, and mostly too low.", "formation_energies": "They are VASP's, all lowered by 0.10 eV, which is our DFT code's difference from it on single points at a charge of 0, each with its own elements. That is because VASP's PAW files here are lighter."}, "values": {"host_band_gap_in_HSE06_eV": 4.53, "stable_charges": [2, 1, 0, -1, -2], "transition_levels": [{"charges": "+2/+1", "above_valence_band_eV": 0.0, "below_conduction_band_eV": 4.53}, {"charges": "+1/0", "above_valence_band_eV": 0.68, "below_conduction_band_eV": 3.85}, {"charges": "0/-1", "above_valence_band_eV": 2.33, "below_conduction_band_eV": 2.21}, {"charges": "-1/-2", "above_valence_band_eV": 4.36, "below_conduction_band_eV": 0.17}], "formation_energy_with_fermi_level_at_valence_band_top_eV": {"+3": 2.27, "+2": 1.74, "+1": 1.74, "0": 2.42, "-1": 4.74, "-2": 9.1, "-3": 14.61}, "formation_energy_with_fermi_level_in_mid_gap_eV": 2.42, "growth_for_these_energies": {"chemical_potentials_from_elements_at_0_K_eV": {"Ni": -0.6, "Al": -3.06}, "in_equilibrium_with": ["the phases into which the crystal would decompose, in its place", "elemental In", "solid InN from the Materials Project", "solid Ni₃In₇ from the Materials Project", "solid AlN from the Materials Project"]}, "unpaired_electrons": {"+2": 1, "+1": 2, "0": 3, "-1": 2, "-2": 1}, "capture_of_a_carrier": {"charge_before": -1, "captures": "hole", "zero_phonon_line_eV": 2.32, "relaxation_energy_eV": 0.51, "mean_phonon_energy_meV": 75, "huang_rhys_factor": 6.7, "classical_barrier_to_nonradiative_capture_eV": 1.63, "emission_peak_if_radiative_eV": 1.82, "emission_width_at_300_K_eV": 0.49}}, "bader_charges": {"method": "Bader's partition of r²SCAN's density in our DFT code, on VASP's structures and spins, in units of e. They are usually much smaller than formal charges.", "by_the_cell's_charge": {"+2": {"guest": 1.2, "atom_that_it_replaces": 2.49, "nearest_neighbours": [{"element": "N", "count": 4, "mean_charge": -1.86, "in_the_perfect_crystal": -2.44}]}, "+1": {"guest": 1.19, "atom_that_it_replaces": 2.49, "nearest_neighbours": [{"element": "N", "count": 4, "mean_charge": -1.99, "in_the_perfect_crystal": -2.44}]}, "0": {"guest": 1.18, "atom_that_it_replaces": 2.49, "nearest_neighbours": [{"element": "N", "count": 4, "mean_charge": -2.12, "in_the_perfect_crystal": -2.44}]}, "−1": {"guest": 1.01, "atom_that_it_replaces": 2.49, "nearest_neighbours": [{"element": "N", "count": 4, "mean_charge": -2.25, "in_the_perfect_crystal": -2.44}]}, "−2": {"guest": 0.52, "atom_that_it_replaces": 2.49, "nearest_neighbours": [{"element": "N", "count": 3, "mean_charge": -2.28, "in_the_perfect_crystal": -2.42}]}}}, "second_code": {"method": "Our DFT code repeated the stable states in r²SCAN as single points on VASP's structures and spins, with its own PAW files and its own energies of the elements. It then searched each for a lower electronic state, with the spin free and the atoms held. The structures, the band edges, any change in a larger supercell and any hydrogen-like estimate are taken from the first calculation, so those aren't checked.", "levels_above_valence_band": {"(+2/+1)": {"VASP_eV": 0.0, "dft_eV": 0.02, "difference_as_percent_of_the_gap": 0.4}, "(+1/0)": {"VASP_eV": 0.68, "dft_eV": 0.69, "difference_as_percent_of_the_gap": 0.1}, "(0/−1)": {"VASP_eV": 2.33, "dft_eV": 2.34, "difference_as_percent_of_the_gap": 0.3}, "(−1/−2)": {"VASP_eV": 4.36, "dft_eV": 4.4, "difference_as_percent_of_the_gap": 1.0}}, "formation_energy_from_the_elements_in_mid_gap": {"VASP_eV": 4.98, "dft_eV": 4.88, "difference_as_percent": -2.0}, "search_by_charge": {"+2": "It found no state more than 0.05 eV lower.", "+1": "It found no state more than 0.05 eV lower.", "0": "It found no state more than 0.05 eV lower.", "−1": "It found no state more than 0.05 eV lower.", "−2": "It found no state more than 0.05 eV lower."}}}, "HSE06": {"method": {"name": "HSE06 supercell at one k-point, with the atoms relaxed from where r²SCAN left them after a search in PBEsol, and corrected for its size", "program": "Our DFT code, after the semilocal runs in VASP 6.6.1, with our own scripts for the search, the relaxations and the size correction", "known_error": "As it's run here, against 45 measured levels of 3d metals on a site (19 in Si or Ge), this method was 0.18 eV off on average, or 16% of the gap (101% at worst), where guessing mid-gap is 24% off. Any that it didn't find in the gap (7) count as at its edge. That missed our pass mark, since it often mistook the change from one guest to another. As it's run here, 30 levels of 3d metals were 0.18 eV from measured ones on average, or 21% of their mean depth. Any that it didn't find in the gap (5) count as at its edge. The tests of the method as it's run here weren't blind: the calculation, and our rules for which values count, were refined after results on those cases had been seen, though nothing was fitted to them."}, "values": {"host_band_gap_eV": 4.54, "stable_charges": [1, 0, -1, -2], "transition_levels": [{"charges": "+1/0", "above_valence_band_eV": 0.13, "below_conduction_band_eV": 4.41}, {"charges": "0/-1", "above_valence_band_eV": 1.85, "below_conduction_band_eV": 2.69}, {"charges": "-1/-2", "above_valence_band_eV": 4.37, "below_conduction_band_eV": 0.17}], "capture_of_a_carrier": {"charge_before": 0, "captures": "electron", "zero_phonon_line_eV": 2.69, "relaxation_energy_eV": 0.65, "mean_phonon_energy_meV": 84, "huang_rhys_factor": 7.7, "classical_barrier_to_nonradiative_capture_eV": 1.6, "emission_peak_if_radiative_eV": 2.04, "emission_width_at_300_K_eV": 0.57}}}, "DD-RSH-CAM": {"method": {"name": "DD-RSH-CAM supercell at one k-point, with the atoms relaxed from where r²SCAN left them after a search in PBEsol, and corrected for its size", "program": "Our DFT code, after the semilocal runs in VASP 6.6.1, with our own scripts for the search, the relaxations and the size correction", "known_error": "As it's run here, against 42 measured levels of 3d metals on a site (19 in Si or Ge), this method was 0.23 eV off on average, or 19% of the gap (89% at worst), where guessing mid-gap is 24% off. Any that it didn't find in the gap (7) count as at its edge. That missed our pass mark, since it often mistook the change from one guest to another. It gave no value for 3 more. As it's run here, 27 levels of 3d metals were 0.44 eV from measured ones on average, or 51% of their mean depth. We count that as a miss. Any that it didn't find in the gap (7) count as at its edge. It gave no value for 3 more, which may be the harder ones. The tests of the method as it's run here weren't blind: the calculation, and our rules for which values count, were refined after results on those cases had been seen, though nothing was fitted to them."}, "values": {"host_band_gap_eV": 5.22, "stable_charges": [1, 0, -1], "transition_levels": [{"charges": "+1/0", "above_valence_band_eV": 0.42, "below_conduction_band_eV": 4.8}, {"charges": "0/-1", "above_valence_band_eV": 1.9, "below_conduction_band_eV": 3.32}], "capture_of_a_carrier": {"charge_before": 0, "captures": "electron", "zero_phonon_line_eV": 3.32, "relaxation_energy_eV": 0.84, "mean_phonon_energy_meV": 85, "huang_rhys_factor": 9.9, "classical_barrier_to_nonradiative_capture_eV": 1.84, "emission_peak_if_radiative_eV": 2.48, "emission_width_at_300_K_eV": 0.65}}}}, "agreement": "The functionals r²SCAN, HSE06 and DD-RSH-CAM agree that this defect can turn positive (a donor level) or negative (an acceptor level), but not on its charges: in r²SCAN it is stable at a charge of +2, +1, 0, −1 and −2; in HSE06 at +1, 0, −1 and −2; in DD-RSH-CAM at +1, 0 and −1. A level counts here however deep it is, and needn't dope the crystal. Of the levels that can be compared, (0/−1) differs most: r²SCAN, HSE06 and DD-RSH-CAM put it 51%, 41% and 36% of the way up their gaps, and differ by 15% of the gap. These results aren't independent: the hybrids start from r²SCAN's structures and spins, or from each other's, and try no other charge, and r²SCAN takes HSE06's band edges.", "formation_energy_from_the_elements_in_mid_gap": {"about": "The guest comes from its element at 0 K, and any atom that it replaces returns to its own, so no compound limits their chemical potentials. The Fermi level is in the middle of HSE06's gap, and each method has its own lowest charge there. The elements have r²SCAN's structures and magnetic orders in each method, but for weak moments and moves worth under 0.05 eV, and any change that r²SCAN found in a larger supercell is added in each. Unless it's noted otherwise, the r²SCAN and rev-vdW-DF2 values are VASP's, shifted by our DFT code's difference from it on single points in r²SCAN. The HSE06 value comes from the same code and supercells as its levels, with no dispersion forces. The rev-vdW-DF2 value comes from single points in VASP on r²SCAN's structures and spins, at each charge within 0.5 eV of the lowest in r²SCAN. HSE06's and rev-vdW-DF2's formation energies haven't been checked against measurements. The charge in mid-gap is 0 in r²SCAN, −1 in HSE06, 0 in rev-vdW-DF2. HSE06's value rests on elemental Ni, and a hybrid is poorly suited to a magnetic metal.", "r²SCAN": {"program": "VASP, shifted towards our DFT code", "charge": 0, "energy_eV": 4.88}, "HSE06": {"program": "our DFT code", "charge": -1, "energy_eV": 4.07, "by_charge_with_fermi_level_at_valence_band_top_eV": {"+1": 4.35, "0": 4.48, "−1": 6.34, "−2": 10.71}}, "rev-vdW-DF2": {"program": "VASP, shifted towards our DFT code", "charge": 0, "energy_eV": 5.18}, "agreement": {"on_the_sign": "they agree", "spread_eV": 1.11, "spread_as_percent_of_the_mean_size": 24}}, "explaining_quantities": {"about": "These are for the first supercell, and the charges that came out stable, except those whose energy is only an estimate. Each functional relaxes from the last one's structure, and stops once it's predicted to gain under 8 meV more (16 in r²SCAN, after its first step), so distances may be a few hundredths of an Å off its own minimum, or still the last one's. One k-point can split bonds that should be equal, by as much as 6% for a soft centre in a narrow gap, and so a splitting of that size doesn't show a real distortion. A guest's move off its site may be false too. Orbitals are Kohn–Sham ones at the supercell's one k-point, which misses the band edges, and count from that functional's own valence-band top with no correction for the cell's charge, so they aren't transition levels. The nearest atoms needn't all be bonded.", "host_band_edges_on_r²SCAN's_structure_with_the_mean_potentials_aligned": {"r²SCAN": {"valence_band_top_eV": 0.0, "conduction_band_bottom_eV": 3.81}, "HSE06": {"valence_band_top_eV": -0.63, "conduction_band_bottom_eV": 3.9}}, "host_static_permittivity_in_r²SCAN_principal_values": [8.3, 8.3, 9.5], "r²SCAN": {"moments_and_shares": "within VASP's atomic spheres", "nearest_atoms_of_the_replaced_atom_Å": {"N": [1.89, 1.92, 1.92, 1.92]}, "by_charge": {"+2": {"nearest_atoms_Å": {"N": [1.85, 1.89, 1.9, 1.9]}, "guest_off_its_site_Å": 0.01, "largest_move_of_a_host_atom_Å": 0.06, "the_cell's_moment_μB": 1, "moment_on_the_guest_μB": 0.91, "highest_filled_orbital": {"eV": -0.23, "percent_on_the_guest": 2}, "lowest_empty_orbital": {"eV": 0.06, "percent_on_the_guest": 32}}, "+1": {"nearest_atoms_Å": {"N": [1.89, 1.91, 1.95, 1.95]}, "guest_off_its_site_Å": 0.01, "largest_move_of_a_host_atom_Å": 0.05, "the_cell's_moment_μB": 2, "moment_on_the_guest_μB": 1.39, "highest_filled_orbital": {"eV": -0.05, "percent_on_the_guest": 17}, "lowest_empty_orbital": {"eV": 0.33, "percent_on_the_guest": 30}}, "0": {"nearest_atoms_Å": {"N": [1.94, 1.97, 1.98, 1.98]}, "guest_off_its_site_Å": 0.01, "largest_move_of_a_host_atom_Å": 0.06, "the_cell's_moment_μB": 3, "moment_on_the_guest_μB": 1.78, "highest_filled_orbital": {"eV": 0.23, "percent_on_the_guest": 24}, "lowest_empty_orbital": {"eV": 1.62, "percent_on_the_guest": 73}}, "-1": {"nearest_atoms_Å": {"N": [2.01, 2.05, 2.05, 2.05]}, "guest_off_its_site_Å": 0.03, "largest_move_of_a_host_atom_Å": 0.15, "the_cell's_moment_μB": 2, "moment_on_the_guest_μB": 1.57, "highest_filled_orbital": {"eV": 1.38, "percent_on_the_guest": 72}, "lowest_empty_orbital": {"eV": 2.93, "percent_on_the_guest": 86}}, "-2": {"nearest_atoms_Å": {"N": [1.99, 2.03, 2.05, 2.48]}, "guest_off_its_site_Å": 0.37, "largest_move_of_a_host_atom_Å": 0.25, "the_cell's_moment_μB": 1, "moment_on_the_guest_μB": 0.92, "highest_filled_orbital": {"eV": 3.0, "percent_on_the_guest": 88}, "lowest_empty_orbital": {"eV": 4.22, "percent_on_the_guest": 87}}}}, "HSE06": {"moments_and_shares": "Hirshfeld's and Voronoi's, in our DFT code", "nearest_atoms_of_the_replaced_atom_Å": {"N": [1.89, 1.92, 1.92, 1.92]}, "by_charge": {"+1": {"nearest_atoms_Å": {"N": [1.89, 1.93, 1.94, 1.94]}, "guest_off_its_site_Å": 0.02, "largest_move_of_a_host_atom_Å": 0.05, "the_cell's_moment_μB": 2, "moment_on_the_guest_μB": 1.72, "highest_filled_orbital": {"eV": -0.15, "percent_on_the_guest": 1}, "lowest_empty_orbital": {"eV": 0.77, "percent_on_the_guest": 14}}, "0": {"nearest_atoms_Å": {"N": [1.93, 1.97, 1.97, 1.97]}, "guest_off_its_site_Å": 0.01, "largest_move_of_a_host_atom_Å": 0.05, "the_cell's_moment_μB": 3, "moment_on_the_guest_μB": 1.97, "highest_filled_orbital": {"eV": 0.04, "percent_on_the_guest": 6}, "lowest_empty_orbital": {"eV": 2.79, "percent_on_the_guest": 63}}, "-1": {"nearest_atoms_Å": {"N": [2.02, 2.05, 2.05, 2.06]}, "guest_off_its_site_Å": 0.03, "largest_move_of_a_host_atom_Å": 0.16, "the_cell's_moment_μB": 2, "moment_on_the_guest_μB": 1.69, "highest_filled_orbital": {"eV": 0.72, "percent_on_the_guest": 40}, "lowest_empty_orbital": {"eV": 4.53, "percent_on_the_guest": 74}}, "-2": {"nearest_atoms_Å": {"N": [2.0, 2.04, 2.07, 2.49]}, "guest_off_its_site_Å": 0.36, "largest_move_of_a_host_atom_Å": 0.25, "the_cell's_moment_μB": 1, "moment_on_the_guest_μB": 0.94, "highest_filled_orbital": {"eV": 2.6, "percent_on_the_guest": 73}, "lowest_empty_orbital": {"eV": 5.58, "percent_on_the_guest": 1}}}}, "DD-RSH-CAM": {"moments_and_shares": "Hirshfeld's and Voronoi's, in our DFT code", "nearest_atoms_of_the_replaced_atom_Å": {"N": [1.89, 1.92, 1.92, 1.92]}, "by_charge": {"+1": {"nearest_atoms_Å": {"N": [1.93, 1.93, 1.96, 1.99]}, "guest_off_its_site_Å": 0.05, "largest_move_of_a_host_atom_Å": 0.1, "the_cell's_moment_μB": 2, "moment_on_the_guest_μB": 2.27, "highest_filled_orbital": {"eV": -0.17, "percent_on_the_guest": 0}, "lowest_empty_orbital": {"eV": 1.72, "percent_on_the_guest": 2}}, "0": {"nearest_atoms_Å": {"N": [1.92, 1.96, 1.96, 1.96]}, "guest_off_its_site_Å": 0.0, "largest_move_of_a_host_atom_Å": 0.04, "the_cell's_moment_μB": 3, "moment_on_the_guest_μB": 2.3, "highest_filled_orbital": {"eV": -0.06, "percent_on_the_guest": 1}, "lowest_empty_orbital": {"eV": 4.57, "percent_on_the_guest": 64}}, "-1": {"nearest_atoms_Å": {"N": [2.04, 2.08, 2.08, 2.08]}, "guest_off_its_site_Å": 0.04, "largest_move_of_a_host_atom_Å": 0.19, "the_cell's_moment_μB": 2, "moment_on_the_guest_μB": 1.85, "highest_filled_orbital": {"eV": 0.25, "percent_on_the_guest": 5}, "lowest_empty_orbital": {"eV": 6.3, "percent_on_the_guest": 1}}}}}, "structure": {"host": {"relaxed_in": "r²SCAN", "relaxed_by": "our DFT code", "cell": {"a": 10.17, "b": 6.315, "c": 7.464, "beta": 132.77}, "sites": [["In", "2a", 0, 0, 0], ["Al", "2a", 0.0872, 0, 0.6678], ["Al", "2a", 0.5008, 0, 0.0076], ["Al", "2a", 0.5767, 0, 0.6676], ["Al", "4b", 0.2497, 0.2528, 0.5039], ["Al", "4b", 0.3373, 0.2498, 0.1753], ["N", "2a", 0.2086, 0, 0.0022], ["N", "2a", 0.277, 0, 0.6695], ["N", "2a", 0.6919, 0, 0.0059], ["N", "2a", 0.7506, 0, 0.6437], ["N", "4b", 0.0273, 0.2674, 0.1858], ["N", "4b", 0.439, 0.2528, 0.5054]], "starting_structure": "an ordered model of a disordered alloy, made by putting other elements into a structure from the Materials Project or the Crystallography Open Database and relaxing it with the learned potential PET-OMat"}, "defect_in_r²SCAN": {"supercell_vectors_Å": [[-5.07, 6.315, 5.478], [5.07, 6.315, -5.478], [-5.1, 6.315, -5.481]], "the_16_nearest_atoms_from_the_guest_by_charge_Å": {"+2": [["N", -0.41, 0.0, 1.8], ["N", 1.89, 0.0, 0.02], ["N", -0.68, -1.53, -0.91], ["N", -0.68, 1.53, -0.91], ["Al", 2.47, 1.64, -0.93], ["Al", 2.47, -1.64, -0.93], ["In", -2.57, 0.0, 1.79], ["Al", 2.48, 0.0, 1.91], ["Al", -0.03, -1.56, -2.76], ["Al", -0.03, 1.56, -2.76], ["Al", -0.09, -3.18, 0.02], ["Al", -0.09, 3.18, 0.02], ["Al", -2.65, -1.55, -0.91], ["Al", -2.65, 1.55, -0.91], ["Al", -0.01, 1.63, 2.79], ["Al", -0.01, -1.63, 2.79]], "+1": [["N", -0.43, 0.0, 1.84], ["N", 1.91, 0.0, 0.02], ["N", -0.69, -1.59, -0.91], ["N", -0.69, 1.59, -0.91], ["Al", 2.46, 1.63, -0.92], ["Al", 2.46, -1.63, -0.92], ["Al", 2.48, 0.0, 1.9], ["In", -2.57, 0.0, 1.79], ["Al", -0.04, -1.57, -2.73], ["Al", -0.04, 1.57, -2.73], ["Al", -0.1, -3.18, 0.01], ["Al", -0.1, 3.18, 0.01], ["Al", -2.62, -1.56, -0.91], ["Al", -2.62, 1.56, -0.91], ["Al", -0.02, 1.62, 2.78], ["Al", -0.02, -1.62, 2.79]], "0": [["N", -0.47, 0.0, 1.88], ["N", 1.97, 0.0, 0.02], ["N", -0.71, -1.6, -0.91], ["N", -0.71, 1.6, -0.91], ["Al", 2.48, 1.6, -0.9], ["Al", 2.48, -1.6, -0.9], ["Al", 2.47, 0.0, 1.88], ["Al", -0.05, -1.58, -2.7], ["Al", -0.05, 1.58, -2.7], ["In", -2.57, 0.0, 1.81], ["Al", -0.11, -3.16, 0.01], ["Al", -0.11, 3.17, 0.01], ["Al", -2.62, -1.56, -0.9], ["Al", -2.62, 1.56, -0.9], ["Al", -0.03, 1.59, 2.79], ["Al", -0.03, -1.59, 2.79]], "-1": [["N", -0.44, 0.0, 1.96], ["N", 2.05, 0.0, 0.0], ["N", -0.71, -1.65, -0.98], ["N", -0.71, 1.66, -0.98], ["In", -2.52, 0.0, 1.78], ["Al", 2.49, 0.0, 1.84], ["Al", 2.5, -1.58, -0.91], ["Al", 2.5, 1.59, -0.91], ["Al", -0.03, -1.59, -2.72], ["Al", -0.03, 1.59, -2.71], ["Al", -0.09, -3.15, -0.03], ["Al", -0.09, 3.16, -0.03], ["Al", -2.58, -1.56, -0.93], ["Al", -2.58, 1.57, -0.93], ["Al", -0.01, -1.58, 2.79], ["Al", -0.01, 1.59, 2.79]], "-2": [["N", -0.9, -1.38, -1.1], ["N", -0.57, 0.36, 1.91], ["N", 2.02, 0.35, -0.03], ["N", -0.88, 2.07, -1.06], ["Al", -0.21, -2.76, -0.08], ["Al", 2.36, -1.24, -0.94], ["Al", -0.13, -1.23, 2.69], ["Al", 2.37, 0.35, 1.8], ["Al", -0.17, -1.24, -2.78], ["In", -2.62, 0.35, 1.69], ["Al", -2.74, -1.22, -1.0], ["Al", 2.36, 1.93, -0.95], ["N", 1.69, -2.83, -0.21], ["Al", -0.13, 1.93, 2.72], ["Al", -0.17, 1.94, -2.74], ["N", -0.78, -2.82, 1.79]]}}}, "notes": {"on all the methods": ["Charges from +3 to −3 were calculated, in a supercell of 64 atoms whose images lie 9.8 Å apart. There, at one mean-value k-point, away from Γ, VASP relaxed 188 defect structures with PBEsol, and then, with r²SCAN, the best at each charge that the defect held. A relaxation stops, often at its first step in the second functional, once it is predicted to gain under 4 meV more in the first or 8 meV in the second (16 after its first step), and that gain is counted. One that runs out of steps may have up to 50 meV left. The size correction (after Kumagai and Oba) uses a static permittivity of 8.3 to 9.5 by axis. Of the structures in PBEsol, 28 began from random distortions on the reported site, at charges of +2, +1, 0, −1 and −2. Where PBEsol left other forms near the best there, the lowest few were relaxed in r²SCAN too. Last, seven in PBEsol began from the best structure of a nearby charge. That stage found no clearly lower state that is counted. Each of three sites of Al had its own search through the charges. The numbers here are for the site Al1, on which the defect costs least in r²SCAN, to within 0.05 eV, at a charge of 0. Of the five sites that Al has, only three were calculated.", "With r²SCAN, VASP also ran the states that are stable or nearly so in a larger supercell, of 128 atoms whose images lie 12.0 Å apart, but at a charge of +2, a carrier that was held in the first cell didn't stay localised there by our test, which can be too strict. So they all keep the first cell's energies, of which that state's is less sure than usual.", "The levels on the other sites are only for information, and are from r²SCAN's energies, counted from HSE06's valence-band top. On Al5 it costs 0.01 eV more in mid-gap, and has (+2/+1) at 0.03 eV; (+1/0) at 0.80 eV; (0/−1) at 2.35 eV; (−1/−2) at 4.43 eV. On Al4 it costs 0.03 eV more in mid-gap, and has (+2/+1) at 0.21 eV; (+1/0) at 0.85 eV; (0/−1) at 2.50 eV.", "Only the nearest neighbours are listed, so longer bonds may be left out.", "An element's sites are numbered in the order in which the structure lists them.", "Every value leaves out spin–orbit coupling, which in r²SCAN hardly changes the host's gap.", "The host was relaxed with its symmetry kept. On a coarser k-mesh that both codes took, VASP's gap with the supercell's PAW files differs from our DFT code's in HSE06 by −0.011 eV (−0.2%), and in DD-RSH-CAM by −0.041 eV (−0.8%). The conduction-band bottom is set by our DFT code's gap, so depths below it from VASP's cells would change by as much against VASP's own.", "DD-RSH-CAM's share of exact exchange comes from the electronic permittivity in r²SCAN, and wasn't made self-consistent. Fitted to the screening in the random-phase approximation on r²SCAN's bands, its inverse range is 1.43 Å⁻¹.", "The search can still miss a lower structure. In 91 settled defects of a random sample, twelve further random starting structures at each charge that they held lowered the least energy at some Fermi level by over 0.1 eV in 11, in r²SCAN's first supercell. The median of those falls was 0.4 eV (17% of the gap), and the largest 1.9 eV. Counting unstable charges too, 27 of 424 states fell by over 0.1 eV. This record's values include no such further random structures.", "To scale any error here, 0.1 eV is 2.2% of this crystal's gap in HSE06. The tests and other runs of ours that the methods' notes cite mostly used earlier builds of the programs."], "on r²SCAN": ["Aligned by the mean electrostatic potential, HSE06's valence-band top lies 0.63 eV below r²SCAN's, and its conduction-band bottom 0.09 eV above r²SCAN's, whose gap is 3.81 eV with the supercell's settings. Unless it is said below, a deep level stays put while those edges move, so its depth changes by that edge's shift.", "At a charge of −1, with two unpaired electrons and 85% of the atoms' spin on one Ni, it has 4 N at 2.01 to 2.05 Å, where Al had 4 N at 1.89 to 1.92 Å. At a charge of −2, with one unpaired electron and 91% of the atoms' spin on one Ni, it has 3 N at 1.99 to 2.05 Å, where Al had 4 N at 1.89 to 1.92 Å (of which 1 N is now 2.48 Å away), and lies 0.4 Å off the site. At a charge of 0, with three unpaired electrons and 68% of the atoms' spin on one Ni, it has 4 N at 1.94 to 1.98 Å, where Al had 4 N at 1.89 to 1.92 Å. At a charge of +1, with two unpaired electrons and 70% of the atoms' spin on one Ni, it has 4 N at 1.89 to 1.95 Å, where Al had 4 N at 1.89 to 1.92 Å. At a charge of +2, with one unpaired electron and 65% of the atoms' spin on one Ni, it has 4 N at 1.85 to 1.90 Å, where Al had 4 N at 1.89 to 1.92 Å.", "By these energies the crystal can't form from N₂ at 1000 K and 1 bar (−1.03 eV for N), so, of the growths that its competing phases allow, the one that needs the least of that gas is taken, whether or not it is the best. These energies put the crystal 45 meV per atom above its competing phases of other formulas, so it is taken as level with them, which narrows the chemical potentials' range or fixes them.", "At a charge of −1 the defect can capture a hole from the valence-band top, which frees 2.32 eV. The atoms then move, by 0.8 amu^½ Å in mass-weighted distance, and give 0.51 eV to phonons, so the emission peaks at 1.82 eV. Of that relaxation, 0.22 eV is the correction for the cell's size, mostly for the ions' polarisation beyond it. The motion and its forces are only those within the cell. By the forces that set off that motion, the phonons' mean energy is 75 meV, and so the Huang–Rhys factor is 6.7. That makes the band 0.46 eV wide at half its height in the cold, and 0.49 eV at 300 K. The two states' parabolas cross 1.6 eV up, which is the classical barrier to capture without light. Any error in HSE06's gap passes into these energies. Stiff modes rule the phonons' mean energy, so the Huang–Rhys factor is a lower bound. This isn't the light of a transition within Ni's own d or f shells, which wasn't calculated. In our tests of an earlier version of this method in GaN, emission peaks were 0.15 to 0.9 eV too low, or 4 to 26% of its gap.", "Where Ni has a partly filled d or f shell, its levels are less sure, since r²SCAN misplaces such a shell. That near the valence-band top, and at so high a charge, (+2/+1) may not lie in the gap at all, given the error of the correction for the cell's size. That near the conduction-band bottom, and at so high a charge, (−1/−2) may not lie in the gap at all, given the error of the correction for the cell's size.", "At a charge of +3, where it isn't stable, the last carriers may be the band's own, which only so small a cell holds near the defect. The size correction reaches 2.2 eV, so the energy at a charge of +3 and −3 is less sure. The level (+2/+1) lies inside r²SCAN's own valence band, and would leave the gap if it moved with that edge to HSE06's. HSE06 often makes so wide a gap too narrow, by a few tenths of an eV or, in the widest, by over 2 eV, so levels may lie further from one edge or both than is given, and one just inside the true gap may be missed. The edges' error also passes into the formation energies of charged states, and of those with a shallow or localised carrier.", "The chemical potentials rest on energies at 0 K in r²SCAN, by our DFT code, of the elements, the host and any competing phases, each relaxed within its symmetry and searched for lower magnetic states in small cells. Those phases were picked from lists of known and predicted crystals by earlier calculations and learned potentials' estimates, so one may have been missed. Unmeasured cells that seem to be only the host with a little of the guest weren't counted.", "The potentials depend on a compound of which our lists have no measured structure. If it isn't really so stable, the defect would usually cost less."], "on HSE06": ["Our DFT code then relaxed the perfect cell and eight of the defect's structures in HSE06, on the same lattice. The perfect cell's atoms moved by up to 0.01 Å, which gained 0.01 eV, and the defect's structures were given the same moves beforehand. The valence-band top and the gap of 4.54 eV are HSE06's by our DFT code for the crystal's own cell, whose atoms were relaxed likewise, but on a k-mesh and with its symmetry kept. That widened the gap by 0.01 eV.", "At each structure's end our DFT code searched for a lower electronic state, with the net spin free. The atoms were held in that search, so it can miss a state that is lower only once they have moved. For the states that count it found none more than 0.03 eV lower.", "As the Fermi level rises through the gap, the defect's charge goes from +1 to 0, then −1, then −2. (+1/0) lies 0.13 eV above the valence-band top and 4.41 eV below the conduction-band bottom. (0/−1) lies 1.85 eV above the valence-band top and 2.69 eV below the conduction-band bottom. (−1/−2) lies 4.37 eV above the valence-band top and 0.17 eV below the conduction-band bottom.", "Counting from the valence-band top, the study from r²SCAN's energies, in HSE06's gap of 4.53 eV on r²SCAN's structure, has (+2/+1) at 0.00 eV; (+1/0) at 0.68 eV; (0/−1) at 2.32 eV; (−1/−2) at 4.36 eV.", "At a charge of −1, with two unpaired electrons and 85% of the atoms' spin on one Ni, it has 4 N at 2.02 to 2.06 Å, where Al had 4 N at 1.89 to 1.92 Å. At a charge of 0, with three unpaired electrons and 65% of the atoms' spin on one Ni, it has 4 N at 1.93 to 1.97 Å, where Al had 4 N at 1.89 to 1.92 Å. At a charge of −2, with one unpaired electron and 91% of the atoms' spin on one Ni, it has 3 N at 2.00 to 2.07 Å, where Al had 4 N at 1.89 to 1.92 Å (of which 1 N is now 2.49 Å away), and lies 0.4 Å off the site. At a charge of +1, with two unpaired electrons and 68% of the atoms' spin on one Ni, it has 4 N at 1.89 to 1.94 Å, where Al had 4 N at 1.89 to 1.92 Å.", "The defect's own relaxation in HSE06 gained 0.10 eV at +3, 0.01 eV at +2, 0.01 eV at +1, 0.01 eV at 0, 0.02 eV at −1, 0.02 eV at −2 and 0.03 eV at −3.", "At a charge of 0 the defect can capture an electron from the conduction-band bottom, which frees 2.69 eV. The atoms then move, by 0.9 amu^½ Å in mass-weighted distance, and give 0.65 eV to phonons, so the emission peaks at 2.04 eV. Of that relaxation, 0.24 eV is the correction for the cell's size, mostly for the ions' polarisation beyond it. The motion and its forces are only those within the cell. By the forces that set off that motion, the phonons' mean energy is 84 meV, and so the Huang–Rhys factor is 7.7. That makes the band 0.55 eV wide at half its height in the cold, and 0.57 eV at 300 K. The two states' parabolas cross 1.6 eV up, which is the classical barrier to capture without light. Any error in HSE06's gap passes into these energies. Stiff modes rule the phonons' mean energy, so the Huang–Rhys factor is a lower bound. This isn't the light of a transition within Ni's own d or f shells, which wasn't calculated. This hybrid's light, as it's calculated here, wasn't checked against measurement.", "Where Ni has a partly filled d or f shell, its levels are less sure, since its starting structures and spins come from semilocal functionals, and a hybrid too can misplace such a shell. That near the conduction-band bottom, and at so high a charge, (−1/−2) may not lie in the gap at all, given the error of the correction for the cell's size.", "HSE06 often makes so wide a gap too narrow, by a few tenths of an eV or, in the widest, by over 2 eV, so levels may lie further from one edge or both than is given, and one just inside the true gap may be missed."], "on DD-RSH-CAM": ["Our DFT code then relaxed the perfect cell and eight of the defect's structures in DD-RSH-CAM, on the same lattice. The perfect cell's atoms moved by up to 0.01 Å, which gained 0.01 eV, and the defect's structures were given the same moves beforehand. The valence-band top and the gap of 5.22 eV are DD-RSH-CAM's by our DFT code for the crystal's own cell, whose atoms were relaxed likewise, but on a k-mesh and with its symmetry kept. That widened the gap by 0.01 eV. DD-RSH-CAM's share of exact exchange falls from 100% at short range to 22% at long range, which is the inverse of the crystal's electronic permittivity, and is half way between at 0.3 Å.", "At each structure's end our DFT code searched for a lower electronic state, with the net spin free. The atoms were held in that search, so it can miss a state that is lower only once they have moved. At a charge of +3 the state that counts is that search's, with opposed moments and no net spin, and lies 2.66 eV below the state with no net spin from which the search began, which is part of its gain on relaxing. At a charge of −3 the state that counts is that search's, with opposed moments and no net spin, and lies 0.62 eV below the state with no net spin from which the search began, which is part of its gain on relaxing.", "As the Fermi level rises through the gap, the defect's charge goes from +1 to 0, then −1. (+1/0) lies 0.42 eV above the valence-band top and 4.80 eV below the conduction-band bottom. (0/−1) lies 1.90 eV above the valence-band top and 3.32 eV below the conduction-band bottom.", "Counting from the valence-band top, the study from r²SCAN's energies, in HSE06's gap of 4.5 eV, has (+2/+1) at 0.00 eV; (+1/0) at 0.68 eV; (0/−1) at 2.32 eV; (−1/−2) at 4.36 eV. That puts (+2/+1) 4.53 eV, (+1/0) 3.85 eV, (0/−1) 2.21 eV and (−1/−2) 0.17 eV below HSE06's conduction-band bottom.", "At a charge of −1, with two unpaired electrons and 92% of the atoms' spin on one Ni, it has 4 N at 2.04 to 2.08 Å, where Al had 4 N at 1.89 to 1.92 Å. At a charge of 0, with three unpaired electrons and 76% of the atoms' spin on one Ni, it has 4 N at 1.92 to 1.96 Å, where Al had 4 N at 1.89 to 1.92 Å. At a charge of +1, with two unpaired electrons and 65% of the atoms' spin on one Ni, it has 4 N at 1.93 to 1.99 Å, where Al had 4 N at 1.89 to 1.92 Å.", "The defect's own relaxation in DD-RSH-CAM gained 2.80 eV at +3, 0.59 eV at +2, 0.15 eV at +1, 0.02 eV at 0, 0.04 eV at −1, 0.06 eV at −2 and 0.73 eV at −3.", "At a charge of 0 the defect can capture an electron from the conduction-band bottom, which frees 3.32 eV. The atoms then move, by 1.1 amu^½ Å in mass-weighted distance, and give 0.84 eV to phonons, so the emission peaks at 2.48 eV. Of that relaxation, 0.25 eV is the correction for the cell's size, mostly for the ions' polarisation beyond it. The motion and its forces are only those within the cell. By the forces that set off that motion, the phonons' mean energy is 85 meV, and so the Huang–Rhys factor is 9.9. That makes the band 0.63 eV wide at half its height in the cold, and 0.65 eV at 300 K. The two states' parabolas cross 1.8 eV up, which is the classical barrier to capture without light. Any error in DD-RSH-CAM's gap passes into these energies. Stiff modes rule the phonons' mean energy, so the Huang–Rhys factor is a lower bound. This isn't the light of a transition within Ni's own d or f shells, which wasn't calculated. This hybrid's light, as it's calculated here, wasn't checked against measurement.", "Where Ni has a partly filled d or f shell, its levels are less sure, since its starting structures and spins come from semilocal functionals, and a hybrid too can misplace such a shell.", "The search can miss holes that are trapped on separate anions, and the hybrid was given a further start for them only where its notes say so, on one choice of atoms. So a state with several holes may lie lower than any here, by some tenths of an eV or more, which would move or add levels on the valence band's side."]}, "run_times": ["HSE06 single point, with a search for lower states, in our DFT code, 2 runs (64 atoms): 89 to 502 s each on 8 vCPUs (AMD EPYC).", "HSE06 relaxation, with a search for lower states, in our DFT code, 9 runs (64 atoms): 68 to 1,410 s each on 8 vCPUs (AMD EPYC, Intel Xeon).", "HSE06 band edges of the host in our DFT code (16 atoms): 20 s on 16 vCPUs (AMD EPYC).", "HSE06 relaxation of the host's own cell in our DFT code (16 atoms): 82 s on 8 vCPUs (Intel Xeon).", "HSE06 band edges of the host in our DFT code (16 atoms): 69 s on 8 vCPUs (Intel Xeon).", "DD-RSH-CAM single point, with a search for lower states, in our DFT code, 2 runs (64 atoms): 201 to 1,668 s each on 8 vCPUs (AMD EPYC, Intel Xeon).", "DD-RSH-CAM relaxation, with a search for lower states, in our DFT code, 9 runs (64 atoms): 85 to 4,126 s each on 8 vCPUs (AMD EPYC, Intel Xeon).", "DD-RSH-CAM band edges of the host in our DFT code (16 atoms): 29 s on 16 vCPUs (AMD EPYC).", "DD-RSH-CAM relaxation of the host's own cell in our DFT code (16 atoms): 123 s on 8 vCPUs (Intel Xeon).", "DD-RSH-CAM band edges of the host in our DFT code (16 atoms): 55 s on 8 vCPUs (Intel Xeon).", "HSE06 single point of a reference in our DFT code, 2 runs (1 atoms): 12 to 205 s each on 8 vCPUs (AMD EPYC, Intel Xeon).", "r²SCAN single point, with a search for lower states, in our DFT code, 6 runs (64 atoms): 17 to 123 s each on 8 vCPUs (AMD EPYC, Intel Xeon).", "r²SCAN single point of a reference in our DFT code, 2 runs (1 atoms): 3 to 12 s each on 8 vCPUs (AMD EPYC, Intel Xeon)."]}